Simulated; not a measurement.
{"series": "Reduction of M(VI) with 5 × fluoride, at a net charge of −1, to M(V), with a proton for each electron", "what_changes": "the element M", "about": "These values are gathered from the members' own records, and the series may have further members that aren't given here. A pair of members is compared in the methods that have both. The methods disagree on it if two put it in opposite orders, each by more than any stated margin, and it's otherwise too close to tell if one is within that margin. Signs are counted likewise. A percentage is null where the mean size is within the margin. Agreement between methods doesn't show that they're right.", "quantities": [{"quantity": "standard potential against the hydrogen electrode, in V, with no outer waters", "methods_and_checks": ["Single points in def2-TZVPD and SMD water, with any CCSD(T) in a local approximation (DLPNO) and near its basis limit, on B3LYP-D4's structures and vibrations of the lowest forms that a learned potential proposed, at 25 °C. Each species' form was chosen by ωB97M-V, allowing for outer waters, and so needn't be its lowest without them, or in another method. Against 76 potentials that were measured, or follow from measured constants, ωB97M-V's values with no outer waters were 0.47 V off on average (83% of their mean size), with a mean error of +0.43. The other methods' average misses were: PBE0-D3(BJ) 0.36, r²SCAN-D4 0.27, LC-ωPBE-D3(BJ) 0.44, CCSD(T) 0.29 (on 12). Between like-charged cases that differ only in the ion or the ligand, the 104 changes were off by 29% of their measured mean size, and 99% of the 83 of 0.2 V or more had the right sign. Within one oxidation state, the 46 changes were off by 18% of their measured mean size, and 100% of the 35 of 0.2 V or more had the right sign. The check of ωB97M-V, whose marks were 0.3 V, 50% and 85%, was missed."], "members": [{"member": "Mo", "note": "[MoOF₅]⁻ + H⁺ + e⁻ ⇌ [MoF₅(OH)]⁻.", "ωB97M-V": 0.28, "PBE0-D3(BJ)": 0.15, "r²SCAN-D4": -0.25, "LC-ωPBE-D3(BJ)": 0.35}, {"member": "W", "note": "[WOF₅]⁻ + H⁺ + e⁻ ⇌ [WF₅(OH)]⁻. Its record lists a doubt.", "ωB97M-V": -0.44, "PBE0-D3(BJ)": -0.54, "r²SCAN-D4": -0.84, "LC-ωPBE-D3(BJ)": -0.36}], "agreement": {"margin": 0.05, "all methods": {"on_each_member's_sign": {"agree": 1, "disagree": 1}, "on_each_pair's_order": {"agree": 1, "disagree": 0}}, "PBE0-D3(BJ) against ωB97M-V": {"on_each_member's_sign": {"agree": 2, "disagree": 0}, "on_each_pair's_order": {"agree": 1, "disagree": 0}, "mean_difference": -0.115, "mean_absolute_difference_as_percent_of_the_mean_size": 31.9, "mean_absolute_difference_in_changes_between_members_as_percent_of_their_mean_size": 4.2}, "r²SCAN-D4 against ωB97M-V": {"on_each_member's_sign": {"agree": 1, "disagree": 1}, "on_each_pair's_order": {"agree": 1, "disagree": 0}, "mean_difference": -0.465, "mean_absolute_difference_as_percent_of_the_mean_size": 129.2, "mean_absolute_difference_in_changes_between_members_as_percent_of_their_mean_size": 18.1}, "LC-ωPBE-D3(BJ) against ωB97M-V": {"on_each_member's_sign": {"agree": 2, "disagree": 0}, "on_each_pair's_order": {"agree": 1, "disagree": 0}, "mean_difference": 0.075, "mean_absolute_difference_as_percent_of_the_mean_size": 20.8, "mean_absolute_difference_in_changes_between_members_as_percent_of_their_mean_size": 1.4}}}]}